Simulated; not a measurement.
{"formula": "ScFeRh2", "space_group": "Fm-3m", "property": "optical response and colour of a metal", "method": {"name": "r²SCAN", "program": "dft", "known_error": "In our tests on 21 metals, its reflectance near 633 nm missed the measured one by 4 percentage points in the median, but by 19 to 28 in copper, TiN and AuAl₂, and in an earlier test by 38 in VN."}, "notes": ["The spectrum is that of independent particles, without local fields or spin–orbit coupling. The free electrons' damping isn't calculated, but taken as 0.1 eV. The transitions between bands are smeared by 0.1 eV, and their lifetimes, which would smooth peaks and dips, are left out.", "A reflectance is a flat surface's at normal incidence, and the colour is that of its mirror reflection in daylight. They and ε are means over polarisations. The film is free-standing and has that mean ε, and the sunlight is AM1.5G. The sphere is far smaller than the wavelength, and a value for a range is a mean over photon energy.", "These are the figures of the magnetic order that is given, and can change much with that order. The plasma energy and colour can be far off if the moments are false.", "The lowest plasmon is taken as the first energy at which ε₁ rises through zero with an ε₂ under 2, or under 5 if that zero is sharp. The strongest peak of energy loss can lie far higher. Over 8 eV ε₁ often grazes zero, so the plasmon can be many eV wide, and another zero could have counted. Its energy hasn't been tested against measurement.", "The remaining notes are on the crystal's structure and ground state.", "r²SCAN puts the magnetic metals Cr, Fe and Co too low in energy beside many of their compounds, so one that has been made can seem unstable, most of all where that element is among its competing phases.", "r²SCAN can give a metal moments that are too large, or that the real one lacks, and can choose the wrong order."], "values": {"unscreened_plasma_energy_of_free_electrons_eV": 3.95, "lowest_plasmon_eV": 9.72, "interband_onset_eV": null, "reflectance_percent": {"450 nm": 53, "550 nm": 53, "633 nm": 56, "650 nm": 57}, "permittivity_at_633_nm": {"ε1": 0.03, "ε2": 23}, "interband_ε2": {"0.5 eV": 44, "0.75 eV": 41, "1 eV": 34, "1.25 eV": 33, "1.5 eV": 31, "2 eV": 23, "3 eV": 16, "5 eV": 11}, "colour_CIELAB": {"L*": 78, "a*": 2, "b*": 1, "C*": 2}, "sunlight_absorbed_by_an_opaque_piece_percent": 42, "daylight_through_a_10_nm_film_percent": 21, "absorption_of_a_small_sphere_in_water_um2_per_um3": {"400 to 700 nm": 13, "700 to 1350 nm": 4.3}, "mean_interband_ε2_from_800_to_2500_nm": 36}, "structure": {"cell": {"a": 6.194}, "sites": [["Sc", "4a", 0, 0, 0], ["Fe", "4b", 0.5, 0.5, 0.5], ["Rh", "8c", 0.25, 0.25, 0.25]], "relaxed_in": "r²SCAN", "starting_structure": "a calculated one from the Alexandria database"}, "ground_state": {"method": "r²SCAN", "program": "dft", "energy_above_hull_meV_per_atom": 41, "magnetic_order": "ferromagnetic"}, "notes_on_the_results": {"notes": ["The mean ε₁ first rises through zero at 0.81 eV, but with an ε₂ of 42 that is too damped to count as a plasmon. The lowest zero that is sharp, or has little loss, is the plasmon at 9.72 eV.", "The mean ε₂ of the transitions between bands is already over 1 at 0.3 eV, the lowest energy that is looked at, so no onset is given. A clear window, in which it stays under 1 just above the plasmon, is looked for only where the plasmon lies under 5 eV.", "The absorption of a small sphere of it in water has no strong, clear peak between 0.5 and 5 eV, but rises to 48 μm² per μm³ by 5 eV. The sphere's plasmon needs ε₁ near −3.5 and a small ε₂."]}, "run_times": {"this_property": ["r²SCAN single point with independent-particle optics (4 atoms, 15×15×15 k-mesh, 72 bands, k·p interpolation between the k-points, spin-polarised): 68 s on 4 vCPUs (AMD EPYC)."]}}